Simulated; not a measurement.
{"formula": "CoP2O7", "space_group": "P2_1", "property": "electric field gradients and quadrupole couplings", "method": {"name": "r²SCAN+U (U = 2.3 eV on Co)", "program": "dft", "known_error": "In our tests on 74 crystals, none a known magnet or with a U, 83 quadrupole couplings lay typically 10% from the measured ones, but small ones can be far off, and in four salts with nearly degenerate d orbitals Fe's Mössbauer splittings were mostly 1.6 to 3 times too large."}, "notes": ["The gradients are for atoms at rest. Vzz is the tensor's principal value of largest size. A coupling is the size of eQVzz/h, for the isotope's tabulated quadrupole moment Q (Stone, IAEA, INDC(NDS)-0833, 2021). A site's number counts its element's sites in the structure's order.", "The gradients are those of the magnetic state, whose order, uneven filling of the orbitals or slight distortion can give a site a gradient or an asymmetry that the structure's symmetry forbids. Where it makes a site's atoms differ, the largest is given. An NQR line leaves out the hyperfine field of that order, which would split it.", "The remaining notes are on the crystal's structure and ground state.", "In our tests on oxides, the gap in r²SCAN with a U missed measured ones by 0.5 eV on average, and was about as often too wide as too narrow.", "r²SCAN+U can choose the wrong magnetic order, or give one to a crystal that really has none."], "caution": "The crystal's structure or ground state is in some doubt; see the notes after the results.", "values": {"sites": {"Co": {"Vzz_1e21_V_per_m2": -14.3, "asymmetry": 0.13, "Vzz_axis": "towards a neighbouring O", "isotope": "59Co", "quadrupole_coupling_size_MHz": 145, "highest_NQR_line_MHz": 31.1}, "P1": {"Vzz_1e21_V_per_m2": 4.64, "asymmetry": 0.45}, "P2": {"Vzz_1e21_V_per_m2": 4.74, "asymmetry": 0.19}, "O1": {"Vzz_1e21_V_per_m2": 12.0, "asymmetry": 0.33, "isotope": "17O", "quadrupole_coupling_size_MHz": 7.41, "highest_NQR_line_MHz": 2.18}, "O2": {"Vzz_1e21_V_per_m2": 11.8, "asymmetry": 0.36, "isotope": "17O", "quadrupole_coupling_size_MHz": 7.33, "highest_NQR_line_MHz": 2.14}, "O3": {"Vzz_1e21_V_per_m2": 12.2, "asymmetry": 0.3, "isotope": "17O", "quadrupole_coupling_size_MHz": 7.58, "highest_NQR_line_MHz": 2.24}, "O4": {"Vzz_1e21_V_per_m2": 11.8, "asymmetry": 0.55, "isotope": "17O", "quadrupole_coupling_size_MHz": 7.3, "highest_NQR_line_MHz": 2.08}, "O5": {"Vzz_1e21_V_per_m2": 12.9, "asymmetry": 0.48, "isotope": "17O", "quadrupole_coupling_size_MHz": 7.97, "highest_NQR_line_MHz": 2.3}, "O6": {"Vzz_1e21_V_per_m2": 12.4, "asymmetry": 0.58, "isotope": "17O", "quadrupole_coupling_size_MHz": 7.7, "highest_NQR_line_MHz": 2.18}, "O7": {"Vzz_1e21_V_per_m2": 11.4, "asymmetry": 0.48, "isotope": "17O", "quadrupole_coupling_size_MHz": 7.03, "highest_NQR_line_MHz": 2.03}}}, "structure": {"cell": {"a": 4.627, "b": 7.653, "c": 6.765, "beta": 106.16}, "sites": [["Co", "2a", 0.222, 0, 0.2274], ["P", "2a", 0.2237, 0.7332, 0.6017], ["P", "2a", 0.389, 0.3194, 1.0058], ["O", "2a", -0.0541, 0.6902, 0.6729], ["O", "2a", 0.1464, 0.458, 0.9602], ["O", "2a", 0.1145, 0.8352, 0.4049], ["O", "2a", 0.2838, 0.1322, 0.0094], ["O", "2a", 0.4202, 0.8669, 0.7663], ["O", "2a", 0.4148, 0.5707, 0.5906], ["O", "2a", 0.405, 0.8163, 0.1375]], "relaxed_in": "r²SCAN+U (U = 2.3 eV on Co)", "starting_structure": "a calculated one from the Alexandria database"}, "ground_state": {"method": "r²SCAN+U", "program": "dft", "energy_above_hull_meV_per_atom": 127, "magnetic_order": "antiferromagnetic", "kind_of_order_is_decided_in_this_method": false}, "notes_on_the_results": {"notes": ["Among the atoms of Co, Vzz lies along 2 different directions.", "By Löwdin's projections, Co's d orbitals hold 6.98 electrons, and dxy + dx²−y² − (dxz + dyz)/2 − dz² is −0.51, with z along the axis of Vzz. These counts move charge from anions to cations, so they compare only between sites with like neighbours, and to about 0.03 electron. A positive imbalance makes Vzz more positive, but uneven p orbitals, which aren't counted, often outweigh it.", "The remaining notes are on the crystal's structure and ground state.", "The electrons with a U may settle in several states, and this is the lowest that a search found in this cell.", "In r²SCAN+U, the closest state found with a higher spin on all of its Co lies 35 meV per such Co above the ground state. The balance between spin states depends strongly on the U, so the real crystal may be in another.", "A state with higher spins lies so close that the kind of order isn't decided.", "Its competing phases had fewer starts in their searches, so one with Co may have a lower state too, which would raise the energy above the hull."]}, "run_times": {"this_property": ["r²SCAN+U single point with electric field gradients (40 atoms, 90 k-points, spin-polarised): 2.5 min on 16 vCPUs (Intel Xeon).", "r²SCAN+U single point (40 atoms, 90 k-points, spin-polarised): 2.5 min on 16 vCPUs (Intel Xeon).", "Together these used 80 vCPU-minutes."]}}